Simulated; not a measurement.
{"title": "Infrared bands before and after a step. Ge₂H₆(g) → Ge₂H₅* + H*, at the two atoms of one dimer (bare Ge and bare Ge) on Si(001)-2×1", "sort": "dissociative adsorption", "process": "epitaxy on Si from the vapour, or its doping, pretreatment or contamination", "equation": "Ge₂H₆(g) → Ge₂H₅* + H*", "surface": "Si(001)-2×1: rows of dimers, eight to a cell. It is clean. The site is the two atoms of one dimer (Ge and Ge), which are bare. In the equation, * marks a group on the surface.", "molecules": ["digermane"], "series": [{"series": "dissociative adsorption, as the reaction changes (crystal: Si; face: (001)-2×1; cover of the other sites: none; at the two atoms of one dimer (bare Ge and bare Ge))", "what_changes": "the reaction", "here": "Ge₂H₆(g) → Ge₂H₅* + H*"}, {"series": "dissociative adsorption, as the site's atoms change (reaction: Ge₂H₆(g) → Ge₂H₅* + H*; crystal: Si; face: (001)-2×1; cover of the other sites: none; site: the two atoms of one dimer)", "what_changes": "the site's atoms", "here": "at the two atoms of one dimer (bare Ge and bare Ge)"}, {"series": "dissociative adsorption, as the cover of the other sites changes (reaction: Ge₂H₆(g) → Ge₂H₅* + H*; crystal: Si; face: (001)-2×1; at the two atoms of one dimer (bare Ge and bare Ge))", "what_changes": "the cover of the other sites", "here": "none"}, {"series": "dissociative adsorption, as the site changes (reaction: Ge₂H₆(g) → Ge₂H₅* + H*; crystal: Si; face: (001)-2×1; cover of the other sites: none; site's atoms: Ge and Ge)", "what_changes": "the site", "here": "at the two atoms of one dimer (bare Ge and bare Ge)"}], "method": {"structures": "The slab has 7 atomic layers, and was built at the bulk's r²SCAN+rVV10 lattice constants. Its lowest two layers are held, as is the underside's ending of H. The top's reconstruction and cover were chosen, and weren't tested against others. A learned potential (or in a few steps a rule) proposed the step's product, and r²SCAN+rVV10 in our DFT code relaxed it and the surface before the step. Lower forms may exist. The periodic cell is 15.37 by 15.37 Å at 90°, with about 10 Å of vacuum along z. For this record each method relaxed all but the 64 held atoms again, in that same cell, by our quasi-Newton optimiser on VASP's forces, to 0.015 eV/Å unless a doubt says otherwise.", "dft": "Plane-wave PAW DFT in VASP 6.6.1, with a cutoff of 520 eV, the single k-point (0.25, 0.25), Gaussian smearing of 0.02 eV, a dipole correction, and no spin unless a note says so. A value is r²SCAN+rVV10's unless it names another method.", "vibrations": "Each method's force constants are from central differences of its forces, at ±0.03 Å, or ±0.015 Å for an H on C, N, O, F or another H. Only the atoms whose positions are listed move: the added and the reacting groups, some other groups whose bond to H the step stretches, shortens or turns, and some of the atoms that hold them. The others are held in place, and atoms that a translation of the slab relates share their constants.", "bands": "A band gathers nearby modes with one assignment, and gives their summed intensity and their mean wavenumber, weighted by the intensities of r²SCAN+rVV10's modes. Another method's modes, and those with every moving H replaced by D, are matched by overlap, and left out where that is poor. Modes under 300 cm⁻¹ aren't given, nor the slab's own, nor most that are dark because like groups move out of phase. A band's coupling is the kinetic energy that the held neighbours would have as free masses, as a share of its own. It's stated from 4%, where the band is less sure, and the band is left out from 8%, or from 30% for a ligand's own motion. Some that are given still lie among the slab's own phonons, and would mix with them.", "assignments": "Our code makes the assignments, by each bond's share of the potential energy and the bends' kinetic energies. Shares are rough for bends, and for bonds in a ring or a bridge, so a name with a share under half is unsure too. “On” lists a group's bonded neighbours, and a dash says nothing of a bond's order. Symmetric and antisymmetric compare a bridge's bonds to like atoms, and otherwise the like bonds of the atom that is named first. A force constant is the Cartesian one between the bond's two atoms, along the bond, and not a valence one.", "intensities": "An intensity is the usual double-harmonic one, per mole of cells, for only the named directions of the field. The normal one is from the slope of the whole cell's dipole, so it includes the slab's screening, and is that for a field in the vacuum. That slope is found from the forces in fields of ±0.1 V/Å. The in-plane one sums both directions, from PBEsol's Born charges by perturbation theory, with no dipole correction. These are rough on so few k-points, and what their sum misses zero by is taken off the slab's own heavy atoms. ", "anharmonicity": "“With anharmonicity” is an estimate for stretches of H, which takes each bond as a Morse oscillator whose exponent is from DFT's forces at ±0.06 Å, with one exponent for all of a carbon's H. It's rough for hydrogen-bonded groups."}, "known_errors": ["Against 31 measured bands of groups on semiconductors, r²SCAN+rVV10's wavenumbers (with anharmonicity for stretches of H, and otherwise harmonic) are a median 0.6% off, or 12 cm⁻¹, with 12 too high. 30 are within 6%, and the worst is 7% off. Of 23 differences of 20 cm⁻¹ or more between like bands, 23 have the right sign, and their median error is 30%. That passed our marks, which were a median of 2.5%, nine in ten within 6%, four signs in five, and differences to 50%.", "Intensities weren't checked on surfaces. In 21 measured bands of 8 small gases, r²SCAN+rVV10's are a median 18% off, and lie between 0.7 and 1.6 times the measured ones, which are themselves unsure by 10 to 20%.", "On 10 structures, letting one more shell of atoms move moved the bands above 1200 cm⁻¹ by a median of under 0.1% (at most 0.9%), and moved or split the lower ones by a median 0.7% (at most 7.4%). The former's intensities of over 10 km/mol changed by a median of under 1% (at most 87%).", "On 10 structures, a cutoff of 800 eV with finer grids (or on a metal a finer k-mesh and semicore shells) moved the bands above 1200 cm⁻¹ by a median 0.4% (at most 0.9%), and moved or split the lower ones by a median 0.2% (at most 2.1%). The former's intensities of over 10 km/mol changed by a median 3% (at most 25%).", "Wavenumbers are unscaled, and are for this one structure at rest, with its periodic images moving in phase. Overtones, Fermi resonances, line widths, temperature, other conformers and sites, and coupling to groups that are held are all left out."], "after_the_step": {"moving_atoms": "Ge₄H₆", "modes_given": "17 of 30", "bands": [{"assignment": "antisymmetric Ge–H stretch of GeH₂ on Ge", "at": "Ge145", "share_percent": 66, "mixed_with": "antisymmetric Ge–H stretch of GeH₂ on two Ge (33%)", "modes": 1, "harmonic_per_cm": {"r²SCAN+rVV10": 2139, "rev-vdW-DF2": 2051, "PBEsol": 2072}, "with_anharmonicity_per_cm": 2059, "harmonic_with_D_per_cm": 1525, "normal_intensity_km_per_mol": {"r²SCAN+rVV10": 61, "rev-vdW-DF2": 62, "PBEsol": 29}, "in_plane_intensity_km_per_mol": {"PBEsol": 43}, "bond_Å": {"r²SCAN+rVV10": 1.531, "rev-vdW-DF2": 1.545, "PBEsol": 1.542}, "force_constant_eV_per_Å2": 15.9}, {"assignment": "antisymmetric Ge–H stretch of GeH₂ on two Ge", "at": "Ge146", "share_percent": 66, "mixed_with": "Ge–H stretch of GeH₂ on Ge (34%)", "modes": 1, "harmonic_per_cm": {"r²SCAN+rVV10": 2131, "rev-vdW-DF2": 2043, "PBEsol": 2059}, "with_anharmonicity_per_cm": 2053, "harmonic_with_D_per_cm": 1519, "normal_intensity_km_per_mol": {"r²SCAN+rVV10": 0.5, "rev-vdW-DF2": 0.1, "PBEsol": 22}, "in_plane_intensity_km_per_mol": {"PBEsol": 58}, "bond_Å": {"r²SCAN+rVV10": 1.53, "rev-vdW-DF2": 1.544, "PBEsol": 1.538}, "force_constant_eV_per_Å2": 15.9}, {"assignment": "symmetric Ge–H stretch of GeH₂ on two Ge", "at": "Ge146", "modes": 1, "harmonic_per_cm": {"r²SCAN+rVV10": 2099, "rev-vdW-DF2": 2007, "PBEsol": 2041}, "with_anharmonicity_per_cm": 2020, "harmonic_with_D_per_cm": 1492, "normal_intensity_km_per_mol": {"r²SCAN+rVV10": 18, "rev-vdW-DF2": 20, "PBEsol": 21}, "in_plane_intensity_km_per_mol": {"PBEsol": 110}, "bond_Å": {"r²SCAN+rVV10": 1.534, "rev-vdW-DF2": 1.548, "PBEsol": 1.541}, "force_constant_eV_per_Å2": 15.5}, {"assignment": "Ge–H stretch of GeH on Ge and two Si", "at": "Ge11", "modes": 1, "harmonic_per_cm": {"r²SCAN+rVV10": 2064, "rev-vdW-DF2": 1968, "PBEsol": 1998}, "with_anharmonicity_per_cm": 1983, "harmonic_with_D_per_cm": 1469, "normal_intensity_km_per_mol": {"r²SCAN+rVV10": 16, "rev-vdW-DF2": 15, "PBEsol": 13}, "in_plane_intensity_km_per_mol": {"PBEsol": 13}, "bond_Å": {"r²SCAN+rVV10": 1.54, "rev-vdW-DF2": 1.556, "PBEsol": 1.549}, "force_constant_eV_per_Å2": 15.1}, {"assignment": "Ge–H stretch of GeH₂ on Ge", "at": "Ge145", "modes": 1, "harmonic_per_cm": {"r²SCAN+rVV10": 2062, "rev-vdW-DF2": 1962, "PBEsol": 1942}, "with_anharmonicity_per_cm": 1967, "harmonic_with_D_per_cm": 1467, "normal_intensity_km_per_mol": {"r²SCAN+rVV10": 5.3, "rev-vdW-DF2": 8.3, "PBEsol": 5.5}, "in_plane_intensity_km_per_mol": {"PBEsol": 84}, "bond_Å": {"r²SCAN+rVV10": 1.534, "rev-vdW-DF2": 1.549, "PBEsol": 1.55}, "force_constant_eV_per_Å2": 15.5}, {"assignment": "antisymmetric stretch of H on Ge and Si", "at": "H151", "modes": 1, "harmonic_per_cm": {"r²SCAN+rVV10": 1694, "rev-vdW-DF2": 1598, "PBEsol": 1629}, "harmonic_with_D_per_cm": 1201, "normal_intensity_km_per_mol": {"r²SCAN+rVV10": 140, "rev-vdW-DF2": 120, "PBEsol": 98}, "in_plane_intensity_km_per_mol": {"PBEsol": 1200}}, {"assignment": "symmetric stretch of H on Ge and Si", "at": "H151", "share_percent": 80, "modes": 1, "harmonic_per_cm": {"r²SCAN+rVV10": 921, "rev-vdW-DF2": 878, "PBEsol": 891}, "harmonic_with_D_per_cm": 656, "normal_intensity_km_per_mol": {"r²SCAN+rVV10": 3.4, "rev-vdW-DF2": 2.9, "PBEsol": 3.0}, "in_plane_intensity_km_per_mol": {"PBEsol": 53}}, {"assignment": "scissor of GeH₂ on two Ge", "at": "Ge146", "share_percent": 76, "mixed_with": "scissor of GeH₂ on Ge (22%)", "modes": 1, "harmonic_per_cm": {"r²SCAN+rVV10": 846, "rev-vdW-DF2": 816, "PBEsol": 812}, "harmonic_with_D_per_cm": 603, "normal_intensity_km_per_mol": {"r²SCAN+rVV10": 42, "rev-vdW-DF2": 41, "PBEsol": 39}, "in_plane_intensity_km_per_mol": {"PBEsol": 120}}, {"assignment": "scissor of GeH₂ on Ge", "at": "Ge145", "share_percent": 73, "mixed_with": "scissor of GeH₂ on two Ge (23%)", "modes": 1, "harmonic_per_cm": {"r²SCAN+rVV10": 831, "rev-vdW-DF2": 803, "PBEsol": 798}, "harmonic_with_D_per_cm": 592, "normal_intensity_km_per_mol": {"r²SCAN+rVV10": 0.8, "rev-vdW-DF2": 0.0, "PBEsol": 0.2}, "in_plane_intensity_km_per_mol": {"PBEsol": 210}}, {"assignment": "wag of GeH₂ on Ge", "at": "Ge145", "share_percent": 38, "mixed_with": "wag of H on Ge and Si (32%)", "modes": 1, "harmonic_per_cm": {"r²SCAN+rVV10": 734, "rev-vdW-DF2": 712, "PBEsol": 703}, "harmonic_with_D_per_cm": 525, "normal_intensity_km_per_mol": {"r²SCAN+rVV10": 21, "rev-vdW-DF2": 19, "PBEsol": 18}, "in_plane_intensity_km_per_mol": {"PBEsol": 210}}, {"assignment": "twist of GeH₂ on two Ge", "at": "Ge146", "modes": 1, "harmonic_per_cm": {"r²SCAN+rVV10": 611, "rev-vdW-DF2": 585, "PBEsol": 584}, "harmonic_with_D_per_cm": 436, "normal_intensity_km_per_mol": {"r²SCAN+rVV10": 0.7, "rev-vdW-DF2": 0.6, "PBEsol": 0.8}, "in_plane_intensity_km_per_mol": {"PBEsol": 15}}, {"assignment": "wag of GeH₂ on two Ge", "at": "Ge146", "modes": 1, "harmonic_per_cm": {"r²SCAN+rVV10": 575, "rev-vdW-DF2": 546, "PBEsol": 545}, "harmonic_with_D_per_cm": 415, "normal_intensity_km_per_mol": {"r²SCAN+rVV10": 4.2, "rev-vdW-DF2": 5.1, "PBEsol": 3.9}, "in_plane_intensity_km_per_mol": {"PBEsol": 490}}, {"assignment": "bend of GeH on Ge and two Si", "at": "Ge11", "modes": 2, "harmonic_per_cm": {"r²SCAN+rVV10": 563, "rev-vdW-DF2": 533, "PBEsol": 533}, "range_per_cm": [551, 569], "harmonic_with_D_per_cm": 402, "normal_intensity_km_per_mol": {"r²SCAN+rVV10": 0.4, "rev-vdW-DF2": 0.4, "PBEsol": 0.3}, "in_plane_intensity_km_per_mol": {"PBEsol": 630}}, {"assignment": "wag of GeH₂ on Ge", "at": "Ge145", "share_percent": 45, "mixed_with": "rock of GeH₂ on Ge (26%)", "modes": 1, "harmonic_per_cm": {"r²SCAN+rVV10": 486, "rev-vdW-DF2": 461, "PBEsol": 468}, "harmonic_with_D_per_cm": 348, "normal_intensity_km_per_mol": {"r²SCAN+rVV10": 15, "rev-vdW-DF2": 14, "PBEsol": 12}, "in_plane_intensity_km_per_mol": {"PBEsol": 190}}, {"assignment": "rock of GeH₂ on Ge", "at": "Ge145", "share_percent": 33, "mixed_with": "wag of H on Ge and Si (25%); rock of GeH₂ on two Ge (19%)", "modes": 1, "harmonic_per_cm": {"r²SCAN+rVV10": 427, "rev-vdW-DF2": 412, "PBEsol": 414}, "harmonic_with_D_per_cm": 313, "normal_intensity_km_per_mol": {"r²SCAN+rVV10": 0.2, "rev-vdW-DF2": 0.2, "PBEsol": 0.4}, "in_plane_intensity_km_per_mol": {"PBEsol": 86}}, {"assignment": "rock of GeH₂ on two Ge", "at": "Ge146", "share_percent": 64, "mixed_with": "wag of H on Ge and Si (15%)", "modes": 1, "harmonic_per_cm": {"r²SCAN+rVV10": 333, "rev-vdW-DF2": 321, "PBEsol": 320}, "harmonic_with_D_per_cm": 247, "normal_intensity_km_per_mol": {"r²SCAN+rVV10": 0.8, "rev-vdW-DF2": 0.8, "PBEsol": 0.4}, "in_plane_intensity_km_per_mol": {"PBEsol": 3.5}}], "agreement": "rev-vdW-DF2's wavenumbers lie a mean 4.3% below r²SCAN+rVV10's, and it agrees on the order of 27 of 27 pairs of bands 20 to 200 cm⁻¹ apart. PBEsol's wavenumbers lie a mean 4.0% below r²SCAN+rVV10's, and it agrees on the order of 27 of 27 pairs of bands 20 to 200 cm⁻¹ apart.", "positions_Å": "Ge11 8.28 7.71 13.74; Ge12 10.77 7.73 13.75; Ge145 12.28 10.57 15.99; Ge146 11.83 8.18 15.89; H147 7.81 7.72 15.21; H148 13.22 7.55 16.00; H149 11.01 7.81 17.12; H150 13.60 11.01 15.34; H151 11.19 11.39 15.09; H152 12.06 11.28 17.33"}, "difference_spectrum": {"about": "r²SCAN+rVV10's harmonic spectrum of the moving groups alone, after the step less before, for a field along the normal, with Gaussian lines 20 cm⁻¹ wide at half height. These are its largest peaks above 990 cm⁻¹ that come from the bands given, each as the km/mol of one line of the same height. A band that only shifts makes a loss beside a gain, though one of the two can be too low or too weak to be listed. Gases aren't included. Nor are any groups that were held, whose intensities can change by as much or more, as an adsorbate screens or turns them.", "peaks": [{"per_cm": 2138, "gain": 62, "mostly": "antisymmetric Ge–H stretch of GeH₂ on Ge"}, {"per_cm": 2099, "gain": 18, "mostly": "symmetric Ge–H stretch of GeH₂ on two Ge"}, {"per_cm": 2064, "gain": 21, "mostly": "Ge–H stretch of GeH on Ge and two Si"}, {"per_cm": 1694, "gain": 140, "mostly": "antisymmetric stretch of H on Ge and Si"}]}, "notes": ["No bands were calculated before the step, where the reacting site has only bare atoms."], "run_times": ["r²SCAN+rVV10 relaxation in VASP, after a rough warm-up in PBEsol (152 atoms): 1,754 s on 32 vCPUs (AMD EPYC).", "r²SCAN+rVV10 force constants and dipole derivatives by finite differences in VASP, after a rough warm-up in PBEsol, 3 runs (152 atoms): 4,997 to 12,685 s each on 32 vCPUs (AMD EPYC, Intel Xeon).", "r²SCAN+rVV10 forces in two fields along the normal in VASP, after a rough warm-up in PBEsol (152 atoms): 1,647 s on 32 vCPUs (AMD EPYC).", "rev-vdW-DF2 relaxation in VASP, after a rough warm-up in PBEsol (152 atoms): 2,265 s on 16 vCPUs (AMD EPYC).", "rev-vdW-DF2 force constants and dipole derivatives by finite differences in VASP, after a rough warm-up in PBEsol, 2 runs (152 atoms): 13,406 to 18,511 s each on 16 vCPUs (AMD EPYC).", "rev-vdW-DF2 forces in two fields along the normal in VASP, after a rough warm-up in PBEsol (152 atoms): 1,562 s on 16 vCPUs (Intel Xeon).", "PBEsol relaxation in VASP, after a rough warm-up in PBEsol (152 atoms): 1,203 s on 16 vCPUs (AMD EPYC).", "PBEsol force constants and dipole derivatives by finite differences in VASP, after a rough warm-up in PBEsol, 2 runs (152 atoms): 4,301 to 5,663 s each on 16 vCPUs (AMD EPYC).", "PBEsol Born charges by perturbation theory in VASP, after a rough warm-up in PBEsol (152 atoms): 4,102 s on 16 vCPUs (AMD EPYC).", "PBEsol forces in two fields along the normal in VASP, after a rough warm-up in PBEsol (152 atoms): 790 s on 16 vCPUs (AMD EPYC)."]}